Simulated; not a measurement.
{"formula": "La4Y15Sc", "space_group": "P4/mmm", "property": "magnetic moments under pressure", "method": {"name": "r²SCAN, from cells of slightly less and more volume with the shape and atoms relaxed, at 0 K", "program": "dft", "known_error": "In our tests of r²SCAN on three strongly magnetic metals, the net moment's fall with pressure was within 12% of the measured one in two of them, but three times too small in YFe₂, and in 29 crystals whose d ln m/d ln V was 1 or more, another meta-GGA found no magnetic order in half, and typically differed by a factor of two in the rest."}, "notes": ["The remaining notes are on the crystal's structure and ground state.", "r²SCAN can give a metal moments that are too large, or that the real one lacks, and can choose the wrong order."], "caution": "Some of these results are doubtful; see the notes after them.", "structure": {"cell": {"a": 5.105, "c": 26.16}, "sites": [["La", "2g", 0, 0, 0.1956], ["La", "2g", 0, 0, 0.3985], ["Y", "1c", 0.5, 0.5, 0], ["Y", "2e", 0, 0.5, 0.5], ["Y", "2h", 0.5, 0.5, 0.1947], ["Y", "2h", 0.5, 0.5, 0.3983], ["Y", "4i", 0, 0.5, 0.094], ["Y", "4i", 0, 0.5, 0.2968], ["Sc", "1a", 0, 0, 0]], "relaxed_in": "r²SCAN", "starting_structure": "a calculated one from the Alexandria database"}, "values": {"log_moment_slope_with_log_volume": null, "hydrostatic_bulk_modulus_GPa": null}, "ground_state": {"method": "r²SCAN", "program": "dft", "energy_above_hull_meV_per_atom": 36, "magnetic_order": "antiferromagnetic"}, "notes_on_the_results": {"notes": ["Those differ slightly, which adds to the error of any difference between the runs, and can by itself fail a check.", "Under pressure the cell's shape doesn't follow smoothly, so the numbers that follow may be far off, and don't count as results. With 2% less and more volume (steps of 0.02 in ln V), and the shape and atoms relaxed, in the same magnetic order, the pressure changes by +0.76 and −0.73 GPa, which is a bulk modulus of 37.1 GPa. Each 1% of volume changes a by 0.35% and c by 0.30%. The integral of the spin density's size, which is 0.72 μB per atom, changes by −1.51% when squeezed and by +1.33% when stretched, so d ln m/d ln V is 0.71.", "Its elastic constants didn't settle whether the structure is mechanically stable, and these results are for it with its symmetry kept.", "The remaining notes are on the crystal's structure and ground state.", "In its magnetic order, a distortion shifts atoms by up to 0.05 Å, which is averaged out in the structure that is given."]}, "run_times": {"this_property": ["r²SCAN relaxation in a fixed cell, with its SCF unconverged, 7 runs (40 atoms, 64 k-points, spin-polarised): 45 to 63 min each on 16 vCPUs (Intel Xeon), summing to 6.3 h.", "r²SCAN relaxation in a fixed cell, 7 runs (40 atoms, 64 k-points, spin-polarised): from 2.0 h (3 steps) to 3.7 h (4 steps) on 32 vCPUs (Intel Xeon), summing to 19 h.", "r²SCAN relaxation in a fixed cell (40 atoms, 64 k-points, spin-polarised, 5 steps): 31 min on 16 vCPUs (Intel Xeon).", "Together these used 703 vCPU-hours."]}}